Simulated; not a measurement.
{"series": "Responses to fields and strains: Hf0.5Zr0.5O2 with 4 Ce on cation sites, in a cell of 32 formula units, as a (001) film", "what_changes": "the strain", "about": "These values are gathered from the members' own records, and the series may have further members that aren't given here. A pair of members is compared in the methods that have both. The methods disagree on it if two put it in opposite orders, each by more than any stated margin, and it's otherwise too close to tell if one is within that margin. Signs are counted likewise. A percentage is null where the mean size is within the margin. Agreement between methods doesn't show that they're right.", "quantities": [{"quantity": "the polar phase's static permittivity normal to the film", "methods_and_checks": ["DFT, for one domain at 0 K, from structures that the learned potential PET-MAD proposed. Each functional has its own relaxations. Against measurements, the static permittivity of stress-free cells in r²SCAN+rVV10 had errors of −31 to +145% (8 values) in HfO2 and its alloys and −11 to +27% (6 values) in ZrO2 and its alloys."], "members": [{"member": "-2%", "r²SCAN+rVV10": 26.9, "r²SCAN": 27.3, "PBEsol": 28.1, "LDA": 27.3}, {"member": "0%", "r²SCAN+rVV10": 27.7, "r²SCAN": 28.5, "PBEsol": 28.9, "LDA": 27.5}, {"member": "2%", "r²SCAN+rVV10": 29.8, "r²SCAN": 31.4, "PBEsol": 31.0, "LDA": 28.7}], "agreement": {"margin": 0.3, "all methods": {"on_each_member's_sign": {"agree": 3, "disagree": 0}, "on_each_pair's_order": {"agree": 2, "disagree": 0, "too_close_to_tell": 1}}, "r²SCAN against r²SCAN+rVV10": {"on_each_member's_sign": {"agree": 3, "disagree": 0}, "on_each_pair's_order": {"agree": 3, "disagree": 0}, "mean_difference": 0.933, "mean_absolute_difference_as_percent_of_the_mean_size": 3.3, "mean_absolute_difference_in_changes_between_members_as_percent_of_their_mean_size": 41.4}, "PBEsol against r²SCAN+rVV10": {"on_each_member's_sign": {"agree": 3, "disagree": 0}, "on_each_pair's_order": {"agree": 3, "disagree": 0}, "mean_difference": 1.2, "mean_absolute_difference_as_percent_of_the_mean_size": 4.3, "mean_absolute_difference_in_changes_between_members_as_percent_of_their_mean_size": 0.0}, "LDA against r²SCAN+rVV10": {"on_each_member's_sign": {"agree": 3, "disagree": 0}, "on_each_pair's_order": {"agree": 2, "disagree": 0, "too_close_to_tell": 1}, "mean_difference": -0.3, "mean_absolute_difference_as_percent_of_the_mean_size": 2.0, "mean_absolute_difference_in_changes_between_members_as_percent_of_their_mean_size": 51.7}}}, {"quantity": "the polar phase's e33, in C/m²", "methods_and_checks": ["DFT, for one domain at 0 K, from structures that the learned potential PET-MAD proposed. Each functional has its own relaxations. Signs are for an axis along the polarisation, as counted from the fluorite structure. This quantity wasn't checked against measurements in HfO2 or ZrO2."], "members": [{"member": "-2%", "r²SCAN+rVV10": -0.97, "r²SCAN": -0.75, "PBEsol": -0.85, "LDA": -1.05}, {"member": "0%", "r²SCAN+rVV10": -1.64, "r²SCAN": -1.45, "PBEsol": -1.51, "LDA": -1.68}, {"member": "2%", "r²SCAN+rVV10": -2.34, "r²SCAN": -2.32, "PBEsol": -2.22, "LDA": -2.32}], "agreement": {"margin": 0.015, "all methods": {"on_each_member's_sign": {"agree": 3, "disagree": 0}, "on_each_pair's_order": {"agree": 3, "disagree": 0}}, "r²SCAN against r²SCAN+rVV10": {"on_each_member's_sign": {"agree": 3, "disagree": 0}, "on_each_pair's_order": {"agree": 3, "disagree": 0}, "mean_difference": 0.143, "mean_absolute_difference_as_percent_of_the_mean_size": 8.7, "mean_absolute_difference_in_changes_between_members_as_percent_of_their_mean_size": 14.6}, "PBEsol against r²SCAN+rVV10": {"on_each_member's_sign": {"agree": 3, "disagree": 0}, "on_each_pair's_order": {"agree": 3, "disagree": 0}, "mean_difference": 0.123, "mean_absolute_difference_as_percent_of_the_mean_size": 7.5, "mean_absolute_difference_in_changes_between_members_as_percent_of_their_mean_size": 0.7}, "LDA against r²SCAN+rVV10": {"on_each_member's_sign": {"agree": 3, "disagree": 0}, "on_each_pair's_order": {"agree": 3, "disagree": 0}, "mean_difference": -0.0333, "mean_absolute_difference_as_percent_of_the_mean_size": 2.8, "mean_absolute_difference_in_changes_between_members_as_percent_of_their_mean_size": 7.3}}}, {"quantity": "the polar phase's d33 with its plane clamped, in pm/V", "methods_and_checks": ["DFT, for one domain at 0 K, from structures that the learned potential PET-MAD proposed. Each functional has its own relaxations. Signs are for an axis along the polarisation, as counted from the fluorite structure. This quantity wasn't checked against measurements in HfO2 or ZrO2."], "members": [{"member": "-2%", "r²SCAN+rVV10": -2.38, "r²SCAN": -1.83, "PBEsol": -2.12, "LDA": -2.5}, {"member": "0%", "r²SCAN+rVV10": -4.39, "r²SCAN": -3.85, "PBEsol": -4.15, "LDA": -4.43}, {"member": "2%", "r²SCAN+rVV10": -7.02, "r²SCAN": -6.96, "PBEsol": -6.84, "LDA": -6.92}], "agreement": {"margin": 0.05, "all methods": {"on_each_member's_sign": {"agree": 3, "disagree": 0}, "on_each_pair's_order": {"agree": 3, "disagree": 0}}, "r²SCAN against r²SCAN+rVV10": {"on_each_member's_sign": {"agree": 3, "disagree": 0}, "on_each_pair's_order": {"agree": 3, "disagree": 0}, "mean_difference": 0.383, "mean_absolute_difference_as_percent_of_the_mean_size": 8.3, "mean_absolute_difference_in_changes_between_members_as_percent_of_their_mean_size": 10.6}, "PBEsol against r²SCAN+rVV10": {"on_each_member's_sign": {"agree": 3, "disagree": 0}, "on_each_pair's_order": {"agree": 3, "disagree": 0}, "mean_difference": 0.227, "mean_absolute_difference_as_percent_of_the_mean_size": 4.9, "mean_absolute_difference_in_changes_between_members_as_percent_of_their_mean_size": 1.7}, "LDA against r²SCAN+rVV10": {"on_each_member's_sign": {"agree": 3, "disagree": 0}, "on_each_pair's_order": {"agree": 3, "disagree": 0}, "mean_difference": -0.02, "mean_absolute_difference_as_percent_of_the_mean_size": 1.9, "mean_absolute_difference_in_changes_between_members_as_percent_of_their_mean_size": 4.7}}}, {"quantity": "the monoclinic phase's static permittivity normal to the film, with its long axis (when stress-free) along the film's normal and its twofold axis in the film's plane", "methods_and_checks": ["DFT, for one domain at 0 K, from structures that the learned potential PET-MAD proposed. Each functional has its own relaxations. Against measurements, the static permittivity of stress-free cells in r²SCAN+rVV10 had errors of −31 to +145% (8 values) in HfO2 and its alloys and −11 to +27% (6 values) in ZrO2 and its alloys."], "members": [{"member": "-2%", "note": "In every method the monoclinic cell lies 38 to 41% of the way from the pure phase to the tetragonal phase, so its permittivity can be far from an undistorted one's.", "r²SCAN+rVV10": 18.6, "r²SCAN": 18.9, "PBEsol": 19.5, "LDA": 18.8}, {"member": "0%", "r²SCAN+rVV10": 17.4, "r²SCAN": 17.8, "PBEsol": 18.1, "LDA": 17.1}], "agreement": {"margin": 0.2, "all methods": {"on_each_member's_sign": {"agree": 2, "disagree": 0}, "on_each_pair's_order": {"agree": 1, "disagree": 0}}, "r²SCAN against r²SCAN+rVV10": {"on_each_member's_sign": {"agree": 2, "disagree": 0}, "on_each_pair's_order": {"agree": 1, "disagree": 0}, "mean_difference": 0.35, "mean_absolute_difference_as_percent_of_the_mean_size": 1.9, "mean_absolute_difference_in_changes_between_members_as_percent_of_their_mean_size": 8.3}, "PBEsol against r²SCAN+rVV10": {"on_each_member's_sign": {"agree": 2, "disagree": 0}, "on_each_pair's_order": {"agree": 1, "disagree": 0}, "mean_difference": 0.8, "mean_absolute_difference_as_percent_of_the_mean_size": 4.4, "mean_absolute_difference_in_changes_between_members_as_percent_of_their_mean_size": 16.7}, "LDA against r²SCAN+rVV10": {"on_each_member's_sign": {"agree": 2, "disagree": 0}, "on_each_pair's_order": {"agree": 1, "disagree": 0}, "mean_difference": -0.05, "mean_absolute_difference_as_percent_of_the_mean_size": 1.4, "mean_absolute_difference_in_changes_between_members_as_percent_of_their_mean_size": 41.7}}}]}